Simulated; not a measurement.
{"material": "amorphous LaAlO₃", "defect": "Sb in place of Al", "method": "These results are calculated by density functional theory, in the hybrid HSE06 unless a key names another functional. The film is modelled by 6 periodic cells, with no surface, which were chosen from 8 for a low energy and a wide gap. First the learned potential PET-MAD-S 1.6 quenched them from the melt at about 60 K/ps, with springs to keep hot anions from pairing. r²SCAN then aged each by keeping whichever of over 100 local disturbances lowered it, and r²SCAN+rVV10 relaxed it to zero stress. Plain r²SCAN then relaxed its atoms once more. Each site is a random Al atom of a cell. The film only relaxes about the defect, and isn't melted or annealed with it, so an impurity that was there during growth may be bonded otherwise. Our plane-wave PAW DFT code relaxed each charge at fixed volume and spin, first in r²SCAN (500 eV) from distorted starts and from the neighbouring charges' structures, and then in HSE06 (450 eV) from the best of those, at the k-point (¼, ¼, ¼), with Γ too for the band edges. Spin–orbit coupling and zero-point motion are left out. Charged cells have Kumagai and Oba's correction, and vertical levels that of Gake et al., both in our own code, with the film's dielectric constants from perturbation theory in r²SCAN, at Γ in one to three of its cells.", "known_error": "In our tests, mostly on vacancies, H and main-group guests in oxides and nitrides, a site's thermodynamic level in HSE06 moved by 0.05 eV in VASP at the same structures (root mean square), by 0.2 in a cell four times as large, and by 0.2 with 60% more starts, which moved a mean of six sites by 0.1. Most hardly moved, and a few by 1 eV or more. Those starts moved HSE06's vertical levels by 0.4 eV, and formation energies in both HSE06 and r²SCAN by 0.2, apart from two sites in Si₃N₄. Where we compared them, HSE06's gaps of such cells lay from about 1.5 eV under measured ones (SiO₂ and AlN) to about 1 over (Nb₂O₅), so whether a level near an edge is in a real film's gap isn't settled.", "check_against_measurements": "In HSE06, eleven vertical levels in amorphous oxides were 0.9 eV from measured absorption, photoemission and detrapping energies (root mean square), which misses our bar of 0.6, though an absorption also has the attraction that these leave out. The error in a change was 1.2 eV, against 2.1 for predicting none. HSE06's thermodynamic levels in two silicate glasses failed against redox potentials in melts: under 80% of pairs were in order, and changes were worse than predicting none. A melt compensates each charge and these cells don't, and the errors follow the defect's charge, by about 1 eV for each unit.", "definitions": "A level is the Fermi level at which two relaxed charges are equal in energy, whatever barrier lies between them. A vertical level keeps the atoms of its first charge, and has no attraction between electron and hole. Each method's edges are its own highest filled and lowest empty levels of the same cell with nothing added. They can be tail states, and they and the film's own traps can lie on the miscoordinated atoms that a fast quench leaves. U is the level at which a charge gains an electron less that at which it loses one. It is given only at sites where every carrier is on or beside the defect, and the spin on the Sb changes in both steps with no bond between anions made or broken, so its mean needn't be the difference of the mean levels. A carrier counts as spread if under about half of it lies in a sphere of 15 atoms' volume. So small a cell can't hold a shallow, hydrogen-like state. A state with no unpaired electron is spin-restricted. Each method has its own state of each charge, which is the lowest that it found, except that one with a spread carrier has to be 0.7 eV lower to count, and one with a carrier trapped elsewhere 0.5 eV. Charges that weren't tried can be lower, as the film itself can trap further carriers. A bond is any contact within 0.45 Å of the covalent radii's sum that no third atom bridges at over 80°. Formation energies have the Fermi level at the method's own valence edge, and exchange atoms with rhombohedral Sb and fcc Al. They leave out what the glass itself gained, where undoing the defect shows a gain. If the Sb held all the change, its formal valence would be the charge plus 3. An atom's spin or share is that in its Voronoi cell.", "charges_tried": ["+2", "+1", "0", "−1"], "site": "3 of 6", "place_angstrom": [8.37, 2.14, 6.21], "bonds_of_the_Al_that_was_there_in_r2scan": "O at 1.74, O at 1.76, O at 1.78, O at 1.83 Å", "the_host_cells_atoms_by_number_of_bonds_in_r2scan": {"Al": {"4": 19, "5": 2}, "La": {"6": 5, "7": 14, "8": 1, "9": 1}, "O": {"3": 23, "4": 38, "5": 2}}, "structure_before_relaxing_made_from_the_r2scan_host": {"lattice_angstrom": [[11.332, 0.289, -0.009], [0.288, 11.696, -0.043], [-0.014, -0.048, 11.391]], "positions_angstrom": {"Al1": [4.22, 6.89, 7.41], "Al2": [6.36, 9.76, 7.39], "Al3": [9.14, 10.61, 2.64], "Al4": [6.61, 5.69, 11.42], "Al5": [6.02, 2.15, 4.17], "Al6": [5.39, 3.03, 1.18], "Al7": [9.27, 9.07, 5.25], "Al8": [6.73, 0.78, 8.24], "Al9": [10.69, 9.24, 0.41], "Al10": [2.46, 10.74, 2.76], "Al11": [7.41, 11.11, 5.25], "Al12": [1.83, 2.21, 9.28], "Al13": [9.64, 5.77, 4.71], "Al14": [2.27, 3.76, 0.57], "Al15": [2.52, 9.67, 0.08], "Al16": [7.69, 10.4, 10.29], "Al17": [0.33, 8.42, 3.4], "Al18": [1.83, 5.72, 2.81], "Al19": [10.42, 1.6, 8.35], "Al20": [4.08, 7.48, 1.73], "La21": [7.16, 7.53, 2.71], "La22": [0.74, 7.24, 6.71], "La23": [10.28, 5.28, 1.05], "La24": [4.07, 8.84, 4.82], "La25": [1.41, 10.44, 8.62], "La26": [11.18, 1.09, 0.65], "La27": [5.16, 8.24, 10.09], "La28": [1.58, 6.44, 10.12], "La29": [5.7, 11.02, 2.06], "La30": [7.32, 6.85, 6.57], "La31": [8.86, 7.44, 9.9], "La32": [4.57, 4.0, 8.62], "La33": [3.71, 0.55, 6.22], "La34": [1.33, 3.65, 6.16], "La35": [4.19, 0.34, 10.24], "La36": [10.05, 4.83, 7.87], "La37": [11.36, 0.13, 5.2], "La38": [4.44, 5.01, 4.81], "La39": [2.5, 2.06, 3.14], "La40": [8.19, 2.7, 10.36], "La41": [8.75, 2.63, 3.09], "O42": [0.9, 5.41, 8.15], "O43": [11.14, 5.66, 5.6], "O44": [5.4, 5.62, 7.05], "O45": [6.68, 6.4, 9.81], "O46": [0.99, 8.23, 8.74], "O47": [1.59, 5.32, 1.06], "O48": [2.4, 3.65, 10.2], "O49": [7.17, 2.9, 5.22], "O50": [5.68, 11.31, 8.11], "O51": [2.44, 10.52, 6.48], "O52": [1.12, 2.66, 1.25], "O53": [5.78, 10.42, 5.69], "O54": [2.11, 4.34, 3.9], "O55": [7.66, 9.73, 2.36], "O56": [4.38, 2.38, 4.61], "O57": [1.89, 9.23, 3.41], "O58": [7.91, 9.44, 6.34], "O59": [3.21, 10.84, 1.17], "O60": [9.77, 1.91, 5.15], "O61": [5.22, 8.37, 7.45], "O62": [3.37, 9.92, 9.95], "O63": [4.96, 8.77, 2.56], "O64": [3.75, 3.53, 1.46], "O65": [8.91, 7.47, 4.58], "O66": [0.89, 0.22, 2.89], "O67": [9.0, 2.55, 7.82], "O68": [10.5, 9.46, 2.22], "O69": [1.67, 1.52, 5.32], "O70": [3.71, 6.55, 9.04], "O71": [6.22, 3.98, 11.37], "O72": [3.38, 6.54, 3.02], "O73": [3.4, 4.09, 6.66], "O74": [10.83, 7.5, 11.33], "O75": [9.23, 0.47, 2.06], "O76": [9.17, 9.74, -0.37], "O77": [10.13, 1.41, 10.04], "O78": [1.7, 0.75, 10.23], "O79": [11.07, 11.86, 7.42], "O80": [11.04, 9.12, 5.07], "O81": [8.59, 5.1, 5.97], "O82": [5.89, 6.99, 4.61], "O83": [8.08, 6.33, 0.85], "O84": [9.42, 4.93, 10.08], "O85": [7.49, 0.6, 6.64], "O86": [9.46, 3.07, 0.93], "O87": [0.76, 9.86, 11.37], "O88": [0.43, 2.48, 8.23], "O89": [7.25, 9.23, 8.97], "O90": [6.58, 0.5, 3.95], "O91": [6.18, 2.37, 8.69], "O92": [3.1, 7.04, 6.08], "O93": [3.8, 11.29, 3.76], "O94": [7.56, 0.32, 9.71], "O95": [3.06, 8.03, 0.41], "O96": [5.42, 6.73, 0.87], "O97": [9.02, 10.65, 4.44], "O98": [5.25, 1.35, 0.69], "O99": [0.45, 6.73, 3.13], "O100": [9.46, 4.92, 3.2], "O101": [3.29, 1.79, 8.36], "O102": [9.52, 7.13, 7.76], "O103": [6.15, 10.3, -0.23], "O104": [6.32, 3.06, 2.68], "Sb105": [8.37, 2.14, 6.21]}}, "gap_in_hse06_ev": 5.32, "gap_in_r2scan_ev": 4.25, "levels": [{"charges": "+2/+1", "above_valence_edge_in_hse06_ev": 3.62, "below_conduction_edge_in_hse06_ev": 1.7, "above_valence_edge_in_r2scan_ev": 2.81}, {"charges": "+1/0", "above_valence_edge_in_hse06_ev": 2.35, "below_conduction_edge_in_hse06_ev": 2.97, "above_valence_edge_in_r2scan_ev": 1.62}, {"charges": "0/−1", "above_valence_edge_in_hse06_ev": 4.4, "below_conduction_edge_in_hse06_ev": 0.92, "above_valence_edge_in_r2scan_ev": 3.53}, {"charges": "+2/0", "above_valence_edge_in_hse06_ev": 2.99, "below_conduction_edge_in_hse06_ev": 2.34, "above_valence_edge_in_r2scan_ev": 2.21}], "vertical_levels": [{"from_charge": "+1", "to_charge": "+2", "above_valence_edge_in_hse06_ev": 1.32, "below_conduction_edge_in_hse06_ev": 4.0}, {"from_charge": "+1", "to_charge": "0", "above_valence_edge_in_hse06_ev": 4.08, "below_conduction_edge_in_hse06_ev": 1.25}, {"from_charge": "0", "to_charge": "+1", "above_valence_edge_in_hse06_ev": 0.73, "below_conduction_edge_in_hse06_ev": 4.6}, {"from_charge": "−1", "to_charge": "0", "above_valence_edge_in_hse06_ev": 1.79, "below_conduction_edge_in_hse06_ev": 3.53}], "u_by_charge_in_hse06_ev": {"+1": -1.28, "0": 2.05}, "states_in_hse06": [{"charge": "+2", "unpaired_electrons": 0, "lowest_of_the_charges_tried_at_fermi_levels": "below 2.99 eV", "formation_energy_in_r2scan_ev": 1.07, "correction_included_in_hse06_ev": 0.74, "bonds_of_the_added_Sb": "O at 1.91, O at 1.93, O at 1.96, O at 1.96, O at 2.10, O at 2.10 Å", "unpaired_electrons_tried_in_either_method": [0], "starts": {"HSE06": 1, "r²SCAN": 9}, "largest_force_ev_per_angstrom": 0.009, "relaxed_positions_of_atoms_that_moved_over_0.15_angstrom": {"Al5": [5.92, 2.14, 3.95], "Al13": [10.25, 6.17, 4.22], "Al19": [10.56, 1.57, 8.49], "La30": [7.4, 6.73, 6.47], "La36": [10.17, 4.84, 8.03], "La37": [11.3, 0.24, 5.3], "O43": [11.02, 5.69, 5.69], "O49": [6.88, 3.11, 5.02], "O56": [4.31, 2.34, 4.46], "O60": [9.54, 2.2, 5.34], "O67": [9.15, 2.53, 8.09], "O71": [6.14, 3.93, 11.21], "O77": [10.16, 1.29, 10.13], "O81": [8.27, 4.58, 6.66], "O91": [6.53, 2.53, 7.95], "O94": [7.33, 0.44, 9.74], "O98": [5.1, 1.32, 0.7], "O99": [0.33, 6.7, 3.31], "O100": [9.61, 4.96, 3.17], "O101": [3.5, 1.87, 8.5], "O104": [6.37, 3.02, 2.49], "Sb105": [8.03, 2.68, 6.49]}}, {"charge": "+1", "unpaired_electrons": 1, "carriers": "on or beside the defect", "formation_energy_in_r2scan_ev": 3.88, "correction_included_in_hse06_ev": 0.28, "bonds_of_the_added_Sb": "O at 1.94, O at 1.97, O at 2.02, O at 2.04, O at 2.34 Å", "atoms_with_most_spin": [{"atom": "Sb105", "spin": 0.36}, {"atom": "O49", "spin": 0.17, "from_the_added_atom_angstrom": 2.0, "bonds": "Al at 1.75, Sb at 2.02, La at 2.64, La at 2.92 Å"}, {"atom": "O85", "spin": 0.13, "from_the_added_atom_angstrom": 2.3, "bonds": "Al at 1.76, Al at 1.77, Sb at 2.34 Å"}], "unpaired_electrons_tried_in_either_method": [1], "starts": {"HSE06": 2, "r²SCAN": 14}, "largest_force_ev_per_angstrom": 0.028, "relaxed_positions_of_atoms_that_moved_over_0.15_angstrom": {"Al5": [5.94, 2.21, 3.88], "Al6": [5.29, 3.01, 1.0], "Al13": [10.29, 6.14, 4.21], "La23": [10.28, 5.23, 0.89], "La30": [7.42, 6.74, 6.46], "La36": [10.22, 4.86, 8.02], "La37": [11.14, 0.34, 5.15], "La41": [8.72, 2.73, 2.96], "O42": [1.04, 5.47, 8.15], "O49": [6.91, 3.37, 4.77], "O51": [2.67, 10.45, 6.52], "O56": [4.34, 2.38, 4.43], "O58": [7.97, 9.25, 6.38], "O60": [9.56, 2.19, 5.21], "O65": [9.05, 7.46, 4.47], "O67": [9.15, 2.59, 8.04], "O71": [6.09, 3.99, 11.19], "O75": [9.34, 0.51, 2.21], "O81": [8.46, 4.68, 6.47], "O91": [6.29, 2.41, 8.51], "O98": [5.05, 1.32, 0.6], "O99": [0.36, 6.71, 3.31], "O100": [9.7, 4.93, 3.14], "O104": [6.39, 2.91, 2.34], "Sb105": [8.05, 2.79, 6.33]}}, {"charge": "0", "unpaired_electrons": 0, "carriers": "on or beside the defect", "lowest_of_the_charges_tried_at_fermi_levels": "above 2.99 eV and below 4.40 eV", "formation_energy_in_r2scan_ev": 5.5, "bonds_of_the_added_Sb": "O at 1.93, O at 2.03, O at 2.15, O at 2.17 Å", "other_minima": [{"uncorrected_energy_over_this_in_hse06_ev": 0.11, "unpaired_electrons": 0}], "unpaired_electrons_tried_in_either_method": [0, 2], "starts": {"HSE06": 2, "r²SCAN": 35}, "largest_force_ev_per_angstrom": 0.038, "relaxed_positions_of_atoms_that_moved_over_0.15_angstrom": {"Al2": [6.55, 9.79, 7.33], "Al5": [5.98, 2.28, 3.87], "Al6": [5.27, 2.98, 0.97], "Al8": [6.67, 0.66, 8.31], "Al13": [10.32, 6.12, 4.19], "La23": [10.28, 5.24, 0.85], "La30": [7.4, 6.71, 6.41], "La35": [4.11, 0.26, 10.14], "La36": [10.18, 4.82, 7.99], "La37": [11.06, 0.4, 5.09], "La41": [8.73, 2.76, 2.95], "O49": [6.87, 3.63, 4.53], "O51": [2.71, 10.44, 6.52], "O56": [4.36, 2.4, 4.39], "O58": [7.96, 9.06, 6.34], "O60": [9.53, 2.2, 5.18], "O61": [5.39, 8.33, 7.41], "O65": [9.07, 7.42, 4.41], "O67": [9.08, 2.6, 8.06], "O71": [6.09, 4.0, 11.21], "O75": [9.39, 0.51, 2.29], "O77": [10.11, 1.22, 10.05], "O79": [11.2, 11.95, 7.33], "O81": [8.45, 4.67, 6.44], "O83": [8.04, 6.2, 0.95], "O85": [7.49, -0.01, 6.94], "O90": [6.67, 0.7, 4.1], "O94": [7.38, 0.35, 9.89], "O98": [4.84, 1.33, 0.59], "O99": [0.38, 6.7, 3.3], "O100": [9.79, 4.9, 3.1], "O104": [6.43, 2.62, 2.21], "Sb105": [7.91, 2.82, 6.26]}}, {"charge": "−1", "unpaired_electrons": 1, "carriers": "on or beside the defect", "lowest_of_the_charges_tried_at_fermi_levels": "above 4.40 eV", "formation_energy_in_r2scan_ev": 9.02, "correction_included_in_hse06_ev": -0.08, "bonds_of_the_added_Sb": "O at 2.03, O at 2.11, O at 2.24 Å", "atoms_with_most_spin": [{"atom": "Sb105", "spin": 0.59}], "other_minima": [{"uncorrected_energy_over_this_in_hse06_ev": 0.17, "unpaired_electrons": 1}, {"uncorrected_energy_over_this_in_hse06_ev": 0.45, "unpaired_electrons": 1, "carriers": "some trapped elsewhere in the film"}], "unpaired_electrons_tried_in_either_method": [1], "starts": {"HSE06": 3, "r²SCAN": 29}, "largest_force_ev_per_angstrom": 0.033, "relaxed_positions_of_atoms_that_moved_over_0.15_angstrom": {"Al5": [5.99, 2.39, 3.84], "Al6": [5.35, 3.02, 0.98], "Al11": [7.47, 11.35, 5.28], "La25": [1.52, 10.49, 8.44], "La28": [1.59, 6.62, 10.13], "La32": [4.46, 3.93, 8.51], "La33": [3.82, 0.59, 6.13], "La34": [1.15, 3.46, 5.89], "La36": [10.22, 4.87, 8.04], "La37": [11.32, 0.3, 5.03], "La39": [2.53, 2.03, 2.97], "La41": [8.9, 2.6, 3.12], "O42": [0.96, 5.52, 8.25], "O49": [6.55, 3.84, 4.65], "O51": [2.72, 10.45, 6.46], "O52": [1.22, 2.59, 1.09], "O53": [5.95, 10.45, 5.64], "O54": [2.03, 4.28, 3.78], "O56": [4.36, 2.33, 4.33], "O58": [7.98, 9.18, 6.49], "O60": [10.51, 2.33, 4.79], "O64": [3.78, 3.66, 1.39], "O67": [9.05, 2.75, 8.03], "O69": [1.86, 1.4, 5.23], "O71": [6.17, 4.03, 11.21], "O73": [3.28, 3.95, 6.54], "O75": [9.39, 0.43, 2.24], "O79": [11.17, 11.98, 7.3], "O81": [8.66, 4.92, 6.01], "O85": [7.5, 0.45, 6.83], "O90": [6.76, 0.83, 4.07], "O91": [6.04, 2.27, 8.79], "O94": [7.51, 0.36, 9.86], "O98": [4.94, 1.33, 0.66], "O102": [9.4, 7.0, 7.82], "O104": [6.52, 2.8, 2.24], "Sb105": [7.68, 3.17, 6.31]}}]}